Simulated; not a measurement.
{"formula": "LaRhPt", "space_group": "P-6m2", "property": "Bader charges", "method": {"name": "r²SCAN, with Bader's analysis of the density", "program": "our DFT code", "known_error": "In our tests on over 100 crystals, our DFT code's and VASP's mean charges of an element differed by 0.01 e in the median, and by about 0.3 e at most, in perchlorates, where our DFT code's match a calculation with all the electrons."}, "notes": ["A Bader charge is not an oxidation state: in a salt it's usually smaller, and in an alloy it also counts how the atoms share the space.", "Our own script averages the atoms' charges, and gives any maximum of the density on a bond between two like atoms of a non-metal or metalloid to those atoms.", "Electrons between the atoms, as in an electride, count as an atom's unless the density has a maximum there.", "The values leave out spin–orbit coupling."], "structure": {"cell": {"a": 4.368, "c": 4.047}, "sites": [["La", "1a", 0, 0, 0], ["Rh", "1d", "1/3", "2/3", 0.5], ["Pt", "1f", "2/3", "1/3", 0.5]], "relaxed_in": "r²SCAN", "starting_structure": "a calculated one from the Alexandria database"}, "values": {"mean_charges_e": {"La": 1.68, "Rh": -0.64, "Pt": -1.04}, "mean_basin_volumes_Å3": {"La": 20.8, "Rh": 21.5, "Pt": 24.5}}, "ground_state": {"method": "r²SCAN", "program": "our DFT code", "energy_above_hull_meV_per_atom": 62, "magnetic_order": "none"}, "notes_on_the_results": {"notes": ["The remaining notes are on the crystal's structure and ground state.", "The crystal lies 62 meV per atom above another structure of this formula, one built by analogy with a form of CeRhPt, in space group Imma."]}, "run_times": {"this_property": ["Our DFT code, r²SCAN single point with Bader charges (3 atoms, 3,825 k-points): 25 s on 4 vCPUs (Intel Xeon)."]}}